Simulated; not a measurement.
{"material": "Ir on InAlAs₂(110)", "family": "semiconductors under one contact", "design": {"semiconductor": "InAlAs2", "face": "(110)", "contact": "Ir"}, "name": "Ir on InAlAs₂(110)", "semiconductor": "InAlAs2", "semiconductor_face": "(110)", "contact": "Ir", "contact_structure": "fcc", "contact_space_group": "Fm-3m", "spin": "none, so any magnetic order is left out", "terminating_element": null, "segregated_element": null, "method": "Periodic cells of alternating semiconductor and contact, each with two interfaces and its own orientation of the contact, which takes the strain. The learned potential PET-MAD chose each cell's endings and arrangement. Our DFT code then relaxed all but the semiconductor's middle in r²SCAN (PAW, 480 eV). A barrier joins r²SCAN's Fermi level to the bulk's HSE06 band edges through the electrostatic potential in that middle, with spin–orbit coupling in the valence edge. It and the interface energy are means of the cell's two interfaces. The interface energy is against the bulk semiconductor and the strained contact, whose strain energy is the learned potential's, at the chemical potentials given, which are in the middle of any range that is left free, and against the pure element for any added atoms. That with no reservoir has each cell at the potentials that favour it least, of those that the two crystals allow with the difference between the two mixed elements held as given. A relaxation has settled once its forces are under 0.12 eV/Å and the next step promises under 0.03 eV, or once they are under 0.35 eV/Å and two steps have gained under 0.03 eV.", "check_against_measurements": {"summary": "The calculated electron barriers were compared with 84 published values, for cleanly laid metals and a few silicides on 16 semiconductors, and their difference between two semiconductors under one contact was 0.42 eV off (root mean square), or 0.38 eV without two partly finished cases. Diamond, SiC, GaN and ZnO were then set aside, as their barriers had been 0.6 to 1.2 eV off in separate checks of changing the contact, and on the other eleven it was 0.30 eV off, against 0.58 eV for predicting none, with barriers that were 0.16 eV too low on average, and nearly 0.4 eV on ZnS, ZnTe and CdTe. The difference between two contacts on one III–V crystal was worse than predicting none, and so was that between two nitrides or other such compounds on Si or Ge. On Ge, counting a later comparison, six of the seven contacts that were calculated under 0.35 eV measure 0.49 to 0.60. The ordered alloys, InAs, GaSb, AlSb, AlP, BP, BAs, BeTe, CdSe, the polar faces of CdS, compound contacts on any of these but Si and Ge, hole barriers, interface energies and the effect of changing the face are unchecked.", "properties": {"electron barrier": {"bar": "missed, with an error in a change of 0.42 eV, against a bar of 0.40 and 1.50 for predicting no change, once two partly finished cases are counted", "least_change_taken_as_resolved": "0.45 eV"}}, "failed": {"a barrier's change between two contacts on one III–V crystal": "an error in a change of 0.22 eV, against a bar of 0.40 and 0.17 for predicting no change", "a barrier's change between two nitrides or other such compounds on Si or Ge": "an error in a change of 0.36 eV, against a bar of 0.40 and 0.26 for predicting no change"}}, "notes": ["arsenic's chemical potential is against its layers as r²SCAN relaxed them, which lie much further apart than in grey arsenic", "every interface is clean and at 0 K; the search lets the outer 3 to 4 Å of each crystal mix, which for a reactive metal can take up most or all of the contact, as that may be only 11 Å thick", "the search is short and can miss the lowest arrangement, and the barriers have no image lowering or band bending", "the k-mesh is shifted to leave out the zone's centre, so states at a band's very edge aren't sampled; a negative barrier means that the Fermi level lies in the band, and its size is rough", "VASP supplied the band edges' small steps from the k-mesh to the true extrema, and the spin–orbit shift", "the two mixed elements' chemical potentials differ as the energies of formation of InAs and AlAs do, or as nearly as the contact allows", "InAlAs₂ is an ordered crystal, which stands for the alloy with equal parts"], "caution": "Some of these results are doubtful; see the notes after them.", "electron_barrier_eV": 0.41, "hole_barrier_eV": 0.95, "hse06_band_gap_eV": 1.36, "interface_energy_J_per_m2": 0.93, "interface_energy_with_no_reservoir_J_per_m2": 0.96, "values_are": "means over the cells", "cells_without_a_result": 0, "barrier_standard_error_eV": 0.11, "barrier_standard_error_is": "from the difference between a cell's two interfaces", "chemical_potentials_against_the_elements_eV": {"In": -0.37, "Al": -0.85, "As": -0.37, "Ir": 0.0}, "cells": [{"contact_face": "(111)", "contact_strains_percent": [1.9, 0.3], "area_angstrom2": 98.1, "formula": "Al29As52In24Ir90", "electron_barrier_eV": 0.25, "hole_barrier_eV": 1.11, "interface_energy_J_per_m2": 0.88, "rough_electron_barriers_at_the_semiconductors_upper_and_lower_faces_from_the_field_in_its_middle_eV": [0.49, 0.01], "k_mesh": [4, 2, 1], "largest_force_eV_per_angstrom": 0.109, "relaxation_settled": true, "thickest_mixed_layer_angstrom": 0.0, "contact_atoms": 90, "contact_atoms_over_3.6_angstrom_from_the_semiconductors": 60, "structure_from_the_learned_potential": {"lattice_angstrom": [[-8.311, 0.0, 0.0], [-4.156, -11.803, 0.0], [4.148, 5.714, 40.303]], "species": ["Ir", "Ir", "Ir", "Ir", "Ir", "Ir", "Ir", "Ir", "Ir", "Ir", "Ir", "Ir", "Ir", "Ir", "Ir", "Ir", "Ir", "Ir", "Ir", "Ir", "Ir", "Ir", "Ir", "Ir", "Ir", "Ir", "Ir", "Ir", "Ir", "Ir", "As", "Al", "As", "As", "As", "Al", "Al", "Al", "Al", "As", "As", "In", "As", "As", "In", "In", "In", "Al", "Al", "Al", "Al", "As", "As", "As", "As", "As", "As", "As", "As", "In", "In", "In", "In", "Al", "As", "Al", "As", "Al", "As", "Al", "As", "As", "As", "As", "As", "In", "In", "In", "In", "Al", "As", "Al", "As", "Al", "As", "Al", "As", "As", "As", "As", "As", "In", "In", "In", "In", "Al", "As", "Al", "As", "Al", "As", "Al", "As", "As", "As", "As", "As", "In", "In", "In", "In", "Al", "Al", "Al", "Al", "As", "As", "As", "As", "In", "As", "As", "In", "In", "As", "As", "In", "Al", "Al", "Al", "Al", "As", "As", "As", "As", "Ir", "Ir", "Ir", "Ir", "Ir", "Ir", "Ir", "Ir", "Ir", "Ir", "Ir", "Ir", "Ir", "Ir", "Ir", "Ir", "Ir", "Ir", "Ir", "Ir", "Ir", "Ir", "Ir", "Ir", "Ir", "Ir", "Ir", "Ir", "Ir", "Ir", "Ir", "Ir", "Ir", "Ir", "Ir", "Ir", "Ir", "Ir", "Ir", "Ir", "Ir", "Ir", "Ir", "Ir", "Ir", "Ir", "Ir", "Ir", "Ir", "Ir", "Ir", "Ir", "Ir", "Ir", "Ir", "Ir", "Ir", "Ir", "Ir", "Ir"], "cartesian_positions_angstrom": [[-2.074, -5.335, -15.986], [-10.385, -10.033, -15.9], [-2.074, -0.612, -15.931], [-9.016, -2.956, -15.943], [-3.444, -2.955, -15.944], [-6.23, -2.949, -15.892], [-4.838, -10.057, -15.881], [-7.622, -10.056, -15.882], [-7.588, -0.587, -15.886], [-4.871, -0.586, -15.887], [-7.613, -5.32, -15.871], [-8.992, -7.678, -15.876], [-3.467, -7.677, -15.876], [-4.847, -5.32, -15.871], [-6.23, -7.66, -15.806], [-2.073, -3.763, -13.766], [-6.228, -10.859, -13.714], [-7.63, -3.73, -13.718], [-0.696, -1.401, -13.712], [-4.825, -3.73, -13.715], [-3.449, -1.403, -13.713], [-10.384, -8.471, -13.678], [-9.01, -6.102, -13.683], [-3.448, -6.101, -13.682], [-11.819, -10.83, -13.594], [-8.949, -10.831, -13.594], [-6.23, -1.425, -13.536], [-4.812, -8.468, -13.563], [-7.643, -8.469, -13.565], [-6.227, -6.089, -13.315], [-6.228, -9.44, -11.842], [-2.072, -2.211, -11.872], [-10.384, -9.996, -11.83], [-2.072, -5.234, -11.822], [-6.23, -4.103, -11.831], [-7.774, -0.698, -11.732], [-4.684, -0.702, -11.733], [-7.912, -6.89, -11.676], [-4.541, -6.89, -11.673], [-8.295, -1.299, -9.364], [-4.155, -1.299, -9.368], [-2.069, -3.092, -9.428], [-8.275, -7.277, -9.293], [-4.174, -7.28, -9.29], [-10.381, -8.845, -9.366], [-6.227, -2.925, -9.32], [-6.227, -8.904, -9.184], [-8.263, -0.017, -7.263], [-4.199, -0.019, -7.263], [-8.309, -5.89, -7.246], [-4.155, -5.891, -7.246], [-2.076, -4.554, -7.296], [-6.232, -4.568, -7.294], [-10.385, -10.438, -7.296], [-6.231, -10.559, -7.227], [-8.311, -7.249, -5.194], [-4.156, -7.249, -5.194], [-4.156, -1.348, -5.194], [-8.311, -1.348, -5.194], [-10.389, -8.852, -5.194], [-6.233, -8.852, -5.194], [-6.233, -2.951, -5.194], [-2.078, -2.951, -5.194], [-8.311, -5.901, -3.117], [-10.389, -10.455, -3.117], [-4.156, -5.901, -3.117], [-6.233, -10.455, -3.117], [-4.156, 0.0, -3.117], [-6.233, -4.554, -3.117], [0.0, 0.0, -3.117], [-2.078, -4.554, -3.117], [-8.311, -7.249, -1.039], [-4.156, -7.249, -1.039], [-4.156, -1.348, -1.039], [-8.311, -1.348, -1.039], [-10.389, -8.852, -1.039], [-6.233, -8.852, -1.039], [-6.233, -2.951, -1.039], [-2.078, -2.951, -1.039], [-8.311, -5.901, 1.039], [-10.389, -10.455, 1.039], [-4.156, -5.901, 1.039], [-6.233, -10.455, 1.039], [-4.156, 0.0, 1.039], [-6.233, -4.554, 1.039], [0.0, 0.0, 1.039], [-2.078, -4.554, 1.039], [-8.311, -7.249, 3.117], [-4.156, -7.249, 3.117], [-4.156, -1.348, 3.117], [-8.311, -1.348, 3.117], [-10.389, -8.852, 3.117], [-6.233, -8.852, 3.117], [-6.233, -2.951, 3.117], [-2.078, -2.951, 3.117], [-8.311, -5.901, 5.194], [-10.389, -10.455, 5.194], [-4.156, -5.901, 5.194], [-6.233, -10.455, 5.194], [-4.156, 0.0, 5.194], [-6.233, -4.554, 5.194], [0.0, 0.0, 5.194], [-2.078, -4.554, 5.194], [-4.129, -1.376, 7.255], [-8.342, -1.375, 7.255], [-4.14, -7.236, 7.28], [-8.33, -7.235, 7.281], [-6.236, -8.813, 7.239], [-6.237, -2.916, 7.238], [-10.391, -8.859, 7.264], [-2.081, -3.048, 7.366], [-4.029, -5.726, 9.243], [-8.452, -5.726, 9.244], [-8.318, -0.066, 9.334], [-4.158, -0.069, 9.336], [-6.238, -10.55, 9.262], [-6.24, -4.57, 9.289], [-10.392, -10.52, 9.358], [-2.083, -4.317, 9.646], [-6.236, -8.795, 11.113], [-4.18, -7.202, 11.239], [-8.288, -7.202, 11.239], [-6.237, -2.891, 11.262], [-10.391, -8.758, 11.277], [-8.383, -1.351, 11.472], [-4.09, -1.351, 11.475], [-2.082, -2.035, 13.263], [-4.546, -6.749, 13.595], [-7.94, -6.748, 13.597], [-4.783, -0.511, 13.646], [-7.698, -0.513, 13.646], [-2.088, -5.101, 13.656], [-10.397, -9.84, 13.742], [-6.242, -4.011, 13.764], [-6.244, -9.241, 13.807], [-6.239, -5.931, 15.244], [-6.241, -1.226, 15.509], [-4.801, -8.289, 15.506], [-7.682, -8.289, 15.505], [-11.834, -10.653, 15.516], [-8.96, -10.653, 15.518], [-2.084, -3.546, 15.55], [-3.428, -5.911, 15.566], [-9.055, -5.909, 15.568], [-10.396, -8.303, 15.591], [-3.45, -1.21, 15.608], [-0.718, -1.211, 15.61], [-7.658, -3.528, 15.604], [-4.823, -3.528, 15.606], [-6.239, -10.703, 15.624], [-7.592, -6.7, 17.737], [-4.889, -6.7, 17.737], [-10.396, -11.436, 17.768], [-6.24, -4.357, 17.766], [-8.999, -9.048, 17.787], [-3.48, -9.049, 17.788], [-9.015, -4.343, 17.81], [-7.627, -11.431, 17.809], [-7.642, -1.985, 17.803], [-3.466, -4.343, 17.81], [-4.837, -1.985, 17.803], [-4.854, -11.432, 17.81], [-10.395, -6.7, 17.813], [-6.24, -9.064, 17.805], [-2.084, -1.996, 17.859], [-6.239, -7.493, 19.976], [-8.998, -7.474, 19.974], [-7.634, -9.844, 19.97], [-3.48, -7.474, 19.973], [-10.395, -9.865, 19.993], [-4.86, -0.409, 19.986], [-4.845, -9.844, 19.97], [-7.618, -0.409, 19.986], [-6.239, -2.764, 19.97], [-2.084, -0.401, 20.035], [-9.003, -2.772, 20.016], [-7.608, -5.126, 19.965], [-3.476, -2.773, 20.015], [-2.084, -5.126, 20.04], [-4.871, -5.127, 19.964], [-7.599, -8.263, 22.213], [-10.394, -8.257, 22.141], [-8.987, -10.625, 22.193], [-4.878, -8.262, 22.214], [-11.802, -10.625, 22.193], [-6.239, -1.198, 22.184], [-6.238, -10.633, 22.214], [-0.712, -1.188, 22.243], [-7.634, -3.547, 22.231], [-3.454, -1.188, 22.242], [-2.083, -3.538, 22.224], [-8.995, -5.913, 22.213], [-4.844, -3.546, 22.231], [-3.483, -5.913, 22.212], [-6.239, -5.888, 22.216]]}, "structure_relaxed_in_r2scan": {"lattice_angstrom": [[-8.311, 0.0, 0.0], [-4.156, -11.803, 0.0], [4.131, 5.754, 40.311]], "species": ["Ir", "Ir", "Ir", "Ir", "Ir", "Ir", "Ir", "Ir", "Ir", "Ir", "Ir", "Ir", "Ir", "Ir", "Ir", "Ir", "Ir", "Ir", "Ir", "Ir", "Ir", "Ir", "Ir", "Ir", "Ir", "Ir", "Ir", "Ir", "Ir", "Ir", "As", "Al", "As", "As", "As", "Al", "Al", "Al", "Al", "As", "As", "In", "As", "As", "In", "In", "In", "Al", "Al", "Al", "Al", "As", "As", "As", "As", "As", "As", "As", "As", "In", "In", "In", "In", "Al", "As", "Al", "As", "Al", "As", "Al", "As", "As", "As", "As", "As", "In", "In", "In", "In", "Al", "As", "Al", "As", "Al", "As", "Al", "As", "As", "As", "As", "As", "In", "In", "In", "In", "Al", "As", "Al", "As", "Al", "As", "Al", "As", "As", "As", "As", "As", "In", "In", "In", "In", "Al", "Al", "Al", "Al", "As", "As", "As", "As", "In", "As", "As", "In", "In", "As", "As", "In", "Al", "Al", "Al", "Al", "As", "As", "As", "As", "Ir", "Ir", "Ir", "Ir", "Ir", "Ir", "Ir", "Ir", "Ir", "Ir", "Ir", "Ir", "Ir", "Ir", "Ir", "Ir", "Ir", "Ir", "Ir", "Ir", "Ir", "Ir", "Ir", "Ir", "Ir", "Ir", "Ir", "Ir", "Ir", "Ir", "Ir", "Ir", "Ir", "Ir", "Ir", "Ir", "Ir", "Ir", "Ir", "Ir", "Ir", "Ir", "Ir", "Ir", "Ir", "Ir", "Ir", "Ir", "Ir", "Ir", "Ir", "Ir", "Ir", "Ir", "Ir", "Ir", "Ir", "Ir", "Ir", "Ir"], "cartesian_positions_angstrom": [[-2.072, -5.379, -15.982], [-10.379, -10.081, -15.912], [-2.074, -0.651, -15.924], [-9.0, -2.995, -15.943], [-3.458, -2.997, -15.943], [-6.23, -2.994, -15.915], [-4.838, -10.094, -15.904], [-7.62, -10.098, -15.902], [-7.599, -0.635, -15.9], [-4.861, -0.636, -15.899], [-7.625, -5.36, -15.888], [-8.997, -7.724, -15.882], [-3.462, -7.726, -15.884], [-4.835, -5.358, -15.891], [-6.228, -7.691, -15.825], [-2.076, -3.826, -13.784], [-6.235, -10.905, -13.75], [-7.616, -3.767, -13.734], [-0.709, -1.449, -13.691], [-4.851, -3.769, -13.736], [-3.448, -1.451, -13.688], [-10.386, -8.531, -13.685], [-9.016, -6.158, -13.697], [-3.448, -6.16, -13.699], [-11.793, -10.873, -13.648], [-8.983, -10.877, -13.64], [-6.232, -1.447, -13.588], [-4.849, -8.527, -13.592], [-7.616, -8.529, -13.592], [-6.236, -6.126, -13.348], [-6.231, -9.519, -11.82], [-2.076, -2.349, -11.867], [-10.39, -10.082, -11.781], [-2.079, -5.309, -11.83], [-6.234, -4.163, -11.804], [-7.751, -0.724, -11.735], [-4.714, -0.728, -11.731], [-7.916, -6.945, -11.701], [-4.551, -6.941, -11.703], [-8.261, -1.248, -9.336], [-4.199, -1.252, -9.331], [-2.073, -2.916, -9.366], [-8.277, -7.285, -9.306], [-4.182, -7.285, -9.308], [-10.385, -8.849, -9.385], [-6.231, -2.91, -9.305], [-6.229, -8.906, -9.17], [-8.24, 0.008, -7.254], [-4.224, 0.008, -7.254], [-8.318, -5.88, -7.263], [-4.144, -5.882, -7.264], [-2.076, -4.522, -7.313], [-6.231, -4.568, -7.292], [-10.388, -10.394, -7.274], [-6.232, -10.562, -7.212], [-8.311, -7.249, -5.194], [-4.156, -7.249, -5.194], [-4.156, -1.348, -5.194], [-8.311, -1.348, -5.194], [-10.389, -8.852, -5.194], [-6.233, -8.852, -5.194], [-6.233, -2.951, -5.194], [-2.078, -2.951, -5.194], [-8.311, -5.901, -3.117], [-10.389, -10.455, -3.117], [-4.156, -5.901, -3.117], [-6.233, -10.455, -3.117], [-4.156, 0.0, -3.117], [-6.233, -4.554, -3.117], [0.0, 0.0, -3.117], [-2.078, -4.554, -3.117], [-8.311, -7.249, -1.039], [-4.156, -7.249, -1.039], [-4.156, -1.348, -1.039], [-8.311, -1.348, -1.039], [-10.389, -8.852, -1.039], [-6.233, -8.852, -1.039], [-6.233, -2.951, -1.039], [-2.078, -2.951, -1.039], [-8.311, -5.901, 1.039], [-10.389, -10.455, 1.039], [-4.156, -5.901, 1.039], [-6.233, -10.455, 1.039], [-4.156, 0.0, 1.039], [-6.233, -4.554, 1.039], [0.0, 0.0, 1.039], [-2.078, -4.554, 1.039], [-8.311, -7.249, 3.117], [-4.156, -7.249, 3.117], [-4.156, -1.348, 3.117], [-8.311, -1.348, 3.117], [-10.389, -8.852, 3.117], [-6.233, -8.852, 3.117], [-6.233, -2.951, 3.117], [-2.078, -2.951, 3.117], [-8.311, -5.901, 5.194], [-10.389, -10.455, 5.194], [-4.156, -5.901, 5.194], [-6.233, -10.455, 5.194], [-4.156, 0.0, 5.194], [-6.233, -4.554, 5.194], [0.0, 0.0, 5.194], [-2.078, -4.554, 5.194], [-4.129, -1.368, 7.253], [-8.339, -1.368, 7.255], [-4.142, -7.23, 7.277], [-8.327, -7.231, 7.276], [-6.234, -8.814, 7.25], [-6.234, -2.916, 7.252], [-10.39, -8.85, 7.266], [-2.078, -3.039, 7.375], [-4.017, -5.723, 9.259], [-8.451, -5.723, 9.257], [-8.305, -0.061, 9.355], [-4.166, -0.062, 9.353], [-6.236, -10.552, 9.251], [-6.234, -4.579, 9.283], [-10.391, -10.496, 9.344], [-2.078, -4.296, 9.649], [-6.233, -8.782, 11.087], [-4.182, -7.195, 11.252], [-8.284, -7.196, 11.249], [-6.238, -2.889, 11.244], [-10.389, -8.747, 11.275], [-8.38, -1.364, 11.467], [-4.093, -1.368, 11.461], [-2.079, -1.995, 13.285], [-4.559, -6.77, 13.616], [-7.91, -6.771, 13.611], [-4.792, -0.502, 13.64], [-7.672, -0.494, 13.643], [-2.08, -5.111, 13.666], [-10.387, -9.869, 13.708], [-6.232, -4.02, 13.715], [-6.23, -9.28, 13.752], [-6.238, -5.907, 15.275], [-6.231, -1.219, 15.53], [-4.83, -8.306, 15.524], [-7.633, -8.306, 15.518], [-11.792, -10.649, 15.572], [-8.982, -10.651, 15.566], [-2.074, -3.551, 15.563], [-3.42, -5.914, 15.58], [-9.044, -5.912, 15.575], [-10.387, -8.301, 15.598], [-3.45, -1.211, 15.587], [-0.704, -1.208, 15.588], [-7.626, -3.538, 15.606], [-4.837, -3.538, 15.606], [-6.233, -10.691, 15.64], [-7.594, -6.713, 17.752], [-4.876, -6.71, 17.755], [-10.392, -11.448, 17.793], [-6.238, -4.356, 17.783], [-8.99, -9.057, 17.784], [-3.478, -9.056, 17.788], [-8.997, -4.346, 17.799], [-7.622, -11.448, 17.804], [-7.638, -1.993, 17.798], [-3.478, -4.349, 17.798], [-4.829, -1.994, 17.799], [-4.847, -11.445, 17.809], [-10.39, -6.712, 17.799], [-6.238, -9.077, 17.811], [-2.08, -1.996, 17.837], [-6.243, -7.496, 19.982], [-9.006, -7.486, 19.975], [-7.641, -9.853, 19.982], [-3.481, -7.486, 19.971], [-10.399, -9.868, 20.0], [-4.861, -0.416, 20.0], [-4.844, -9.852, 19.982], [-7.624, -0.42, 20.002], [-6.241, -2.773, 19.98], [-2.087, -0.409, 20.026], [-9.005, -2.78, 20.01], [-7.621, -5.134, 19.974], [-3.482, -2.778, 20.014], [-2.085, -5.126, 20.025], [-4.866, -5.132, 19.98], [-7.619, -8.266, 22.195], [-10.404, -8.262, 22.151], [-8.994, -10.631, 22.19], [-4.874, -8.266, 22.198], [-11.807, -10.633, 22.193], [-6.247, -1.21, 22.192], [-6.249, -10.636, 22.204], [-0.714, -1.191, 22.235], [-7.645, -3.557, 22.217], [-3.464, -1.194, 22.239], [-2.091, -3.545, 22.222], [-9.006, -5.916, 22.21], [-4.852, -3.555, 22.217], [-3.487, -5.915, 22.208], [-6.247, -5.903, 22.205]]}}, {"contact_face": "(100)", "contact_strains_percent": [2.5, -2.9], "area_angstrom2": 73.6, "formula": "Al22As40In18Ir69", "electron_barrier_eV": 0.35, "hole_barrier_eV": 1.01, "interface_energy_J_per_m2": 0.76, "rough_electron_barriers_at_the_semiconductors_upper_and_lower_faces_from_the_field_in_its_middle_eV": [0.72, -0.02], "k_mesh": [4, 2, 1], "largest_force_eV_per_angstrom": 0.056, "relaxation_settled": true, "thickest_mixed_layer_angstrom": 0.4, "contact_atoms": 69, "contact_atoms_over_3.6_angstrom_from_the_semiconductors": 42, "structure_from_the_learned_potential": {"lattice_angstrom": [[0.0, 5.901, 0.0], [-12.467, 0.0, 0.0], [-5.187, 0.602, 40.364]], "species": ["Ir", "Ir", "Ir", "Ir", "Ir", "Ir", "Ir", "Ir", "Ir", "Ir", "Ir", "Ir", "Ir", "Ir", "Ir", "Ir", "Ir", "Ir", "Ir", "Ir", "As", "As", "Al", "As", "Al", "Al", "As", "As", "As", "As", "In", "In", "In", "Al", "Al", "Al", "As", "As", "As", "As", "As", "As", "In", "In", "In", "Al", "As", "Al", "As", "Al", "As", "As", "As", "As", "In", "In", "In", "Al", "As", "Al", "As", "Al", "As", "As", "As", "As", "In", "In", "In", "Al", "As", "Al", "As", "Al", "As", "As", "As", "As", "In", "In", "In", "Al", "As", "Al", "Al", "As", "As", "In", "In", "As", "As", "As", "In", "Al", "Al", "Al", "As", "As", "As", "Ir", "Ir", "Ir", "Ir", "Ir", "Ir", "Ir", "Ir", "Ir", "Al", "Ir", "Ir", "Ir", "Ir", "Ir", "Ir", "Ir", "Ir", "Ir", "Ir", "Ir", "Ir", "Ir", "Ir", "Ir", "Ir", "Ir", "Ir", "Ir", "Ir", "Ir", "Ir", "Ir", "Ir", "Ir", "Ir", "Ir", "Ir", "Ir", "Ir", "Ir", "Ir", "Ir", "Ir", "Ir", "Ir", "Ir", "Ir", "Ir", "Ir"], "cartesian_positions_angstrom": [[-7.496, 1.375, -15.411], [-5.055, 2.476, -15.39], [-8.792, 3.667, -15.384], [-3.777, 6.082, -15.369], [-11.262, 2.543, -15.354], [-6.274, 4.882, -15.362], [-10.028, 6.04, -15.354], [-0.069, 4.839, -15.33], [-1.284, 1.315, -15.318], [-2.511, 3.708, -15.297], [-8.142, 5.479, -13.585], [-4.41, 4.291, -13.553], [-11.848, 0.713, -13.503], [-3.203, 1.934, -13.434], [-9.348, 1.921, -13.433], [-6.916, 3.12, -13.403], [-10.62, 4.302, -13.333], [-1.919, 5.466, -13.272], [-5.674, 0.703, -13.268], [-0.66, 3.065, -13.223], [-5.043, 2.627, -11.877], [-11.123, 2.343, -11.834], [-8.661, 3.989, -11.793], [-7.627, 1.149, -11.767], [-0.018, 4.98, -11.724], [-3.918, 5.72, -11.686], [-1.68, 1.522, -11.625], [-8.345, 4.347, -9.378], [-4.106, 4.8, -9.347], [-0.016, 4.624, -9.294], [-6.087, 2.996, -9.357], [-2.12, 3.046, -9.319], [-10.532, 2.892, -9.194], [-8.295, 5.829, -7.333], [-0.045, 5.917, -7.226], [-4.128, 5.958, -7.208], [-6.227, 1.332, -7.324], [-2.08, 1.397, -7.278], [-10.389, 1.238, -7.234], [-8.311, 4.554, -5.194], [-4.156, 4.554, -5.194], [0.0, 4.554, -5.194], [-10.389, 2.951, -5.194], [-6.233, 2.951, -5.194], [-2.078, 2.951, -5.194], [-8.311, 0.0, -3.117], [-10.389, 1.348, -3.117], [-4.156, 0.0, -3.117], [-6.233, 1.348, -3.117], [0.0, 0.0, -3.117], [-2.078, 1.348, -3.117], [-8.311, 4.554, -1.039], [-4.156, 4.554, -1.039], [0.0, 4.554, -1.039], [-10.389, 2.951, -1.039], [-6.233, 2.951, -1.039], [-2.078, 2.951, -1.039], [-8.311, 0.0, 1.039], [-10.389, 1.348, 1.039], [-4.156, 0.0, 1.039], [-6.233, 1.348, 1.039], [0.0, 0.0, 1.039], [-2.078, 1.348, 1.039], [-8.311, 4.554, 3.117], [-4.156, 4.554, 3.117], [0.0, 4.554, 3.117], [-10.389, 2.951, 3.117], [-6.233, 2.951, 3.117], [-2.078, 2.951, 3.117], [-8.311, 0.0, 5.194], [-10.389, 1.348, 5.194], [-4.156, 0.0, 5.194], [-6.233, 1.348, 5.194], [0.0, 0.0, 5.194], [-2.078, 1.348, 5.194], [-8.322, 4.534, 7.255], [-4.087, 4.554, 7.266], [-0.062, 4.564, 7.284], [-6.186, 3.002, 7.228], [-10.441, 2.983, 7.246], [-2.084, 2.848, 7.367], [-8.289, 5.945, 9.272], [-6.151, 1.23, 9.19], [-0.203, 6.032, 9.287], [-3.967, 5.932, 9.324], [-10.44, 1.292, 9.294], [-2.11, 1.585, 9.66], [-10.489, 3.137, 11.092], [-6.114, 2.898, 11.11], [-8.228, 4.485, 11.241], [-0.004, 4.813, 11.438], [-4.177, 4.601, 11.463], [-2.007, 3.768, 12.958], [-7.774, 4.467, 13.634], [-11.728, 5.569, 13.646], [-5.016, 5.341, 13.662], [-6.45, 1.939, 13.677], [-2.557, 0.837, 13.714], [-10.41, 2.801, 13.735], [-8.443, 2.618, 15.184], [-4.558, 1.38, 15.221], [-7.113, 6.11, 15.277], [-5.889, 3.714, 15.311], [-12.059, 3.706, 15.335], [-2.078, 2.566, 15.382], [-10.863, 1.217, 15.392], [-0.879, 6.036, 15.432], [-3.347, 4.871, 15.426], [-9.584, 4.951, 15.546], [-5.238, 5.496, 17.244], [-10.219, 3.112, 17.268], [-3.986, 3.106, 17.274], [-7.706, 4.29, 17.262], [-0.248, 1.914, 17.289], [-8.952, 0.783, 17.275], [-6.487, 1.946, 17.284], [-2.77, 0.766, 17.295], [-1.45, 4.3, 17.322], [-11.5, 5.44, 17.351], [-8.34, 2.538, 19.209], [-7.105, 6.059, 19.176], [-5.823, 3.722, 19.197], [-10.838, 1.328, 19.211], [-9.572, 4.886, 19.196], [-2.123, 2.522, 19.197], [-0.875, 6.069, 19.259], [-12.096, 3.669, 19.227], [-4.627, 1.341, 19.212], [-3.373, 4.887, 19.207], [-8.964, 0.755, 21.154], [-7.715, 4.298, 21.138], [-6.485, 1.933, 21.135], [-11.451, 5.483, 21.134], [-10.215, 3.123, 21.132], [-2.752, 0.745, 21.136], [-1.504, 4.296, 21.153], [-0.252, 1.934, 21.165], [-5.24, 5.472, 21.169], [-3.996, 3.104, 21.146], [-9.598, 4.881, 23.102], [-8.333, 2.541, 23.084], [-7.101, 6.061, 23.101], [-12.099, 3.722, 23.046], [-10.832, 1.343, 23.06], [-3.378, 4.891, 23.082], [-2.14, 2.515, 23.063], [-0.878, 6.067, 23.107], [-5.877, 3.686, 23.101], [-4.612, 1.349, 23.101]]}, "structure_relaxed_in_r2scan": {"lattice_angstrom": [[0.0, 5.901, 0.0], [-12.467, 0.0, 0.0], [-5.19, 0.597, 40.338]], "species": ["Ir", "Ir", "Ir", "Ir", "Ir", "Ir", "Ir", "Ir", "Ir", "Ir", "Ir", "Ir", "Ir", "Ir", "Ir", "Ir", "Ir", "Ir", "Ir", "Ir", "As", "As", "Al", "As", "Al", "Al", "As", "As", "As", "As", "In", "In", "In", "Al", "Al", "Al", "As", "As", "As", "As", "As", "As", "In", "In", "In", "Al", "As", "Al", "As", "Al", "As", "As", "As", "As", "In", "In", "In", "Al", "As", "Al", "As", "Al", "As", "As", "As", "As", "In", "In", "In", "Al", "As", "Al", "As", "Al", "As", "As", "As", "As", "In", "In", "In", "Al", "As", "Al", "Al", "As", "As", "In", "In", "As", "As", "As", "In", "Al", "Al", "Al", "As", "As", "As", "Ir", "Ir", "Ir", "Ir", "Ir", "Ir", "Ir", "Ir", "Ir", "Al", "Ir", "Ir", "Ir", "Ir", "Ir", "Ir", "Ir", "Ir", "Ir", "Ir", "Ir", "Ir", "Ir", "Ir", "Ir", "Ir", "Ir", "Ir", "Ir", "Ir", "Ir", "Ir", "Ir", "Ir", "Ir", "Ir", "Ir", "Ir", "Ir", "Ir", "Ir", "Ir", "Ir", "Ir", "Ir", "Ir", "Ir", "Ir", "Ir", "Ir"], "cartesian_positions_angstrom": [[-7.502, 1.371, -15.402], [-5.04, 2.49, -15.381], [-8.761, 3.685, -15.381], [-3.791, 6.073, -15.372], [-11.248, 2.533, -15.353], [-6.268, 4.89, -15.364], [-10.026, 6.041, -15.352], [-0.044, 4.862, -15.342], [-1.287, 1.336, -15.306], [-2.494, 3.729, -15.292], [-8.133, 5.484, -13.572], [-4.404, 4.292, -13.537], [-11.853, 0.729, -13.485], [-3.22, 1.937, -13.436], [-9.332, 1.925, -13.43], [-6.912, 3.128, -13.408], [-10.619, 4.306, -13.32], [-1.925, 5.476, -13.224], [-5.663, 0.71, -13.218], [-0.666, 3.079, -13.254], [-5.058, 2.65, -11.857], [-11.091, 2.354, -11.829], [-8.66, 3.989, -11.794], [-7.63, 1.12, -11.757], [-0.005, 4.981, -11.724], [-3.921, 5.723, -11.661], [-1.67, 1.545, -11.636], [-8.354, 4.361, -9.372], [-4.109, 4.783, -9.336], [-0.03, 4.606, -9.287], [-6.101, 3.006, -9.341], [-2.131, 3.024, -9.33], [-10.536, 2.896, -9.189], [-8.3, 5.837, -7.337], [-0.051, 5.912, -7.233], [-4.126, 5.959, -7.212], [-6.227, 1.334, -7.319], [-2.079, 1.399, -7.274], [-10.397, 1.241, -7.232], [-8.311, 4.554, -5.194], [-4.156, 4.554, -5.194], [0.0, 4.554, -5.194], [-10.389, 2.951, -5.194], [-6.233, 2.951, -5.194], [-2.078, 2.951, -5.194], [-8.311, 0.0, -3.117], [-10.389, 1.348, -3.117], [-4.156, 0.0, -3.117], [-6.233, 1.348, -3.117], [0.0, 0.0, -3.117], [-2.078, 1.348, -3.117], [-8.311, 4.554, -1.039], [-4.156, 4.554, -1.039], [0.0, 4.554, -1.039], [-10.389, 2.951, -1.039], [-6.233, 2.951, -1.039], [-2.078, 2.951, -1.039], [-8.311, 0.0, 1.039], [-10.389, 1.348, 1.039], [-4.156, 0.0, 1.039], [-6.233, 1.348, 1.039], [0.0, 0.0, 1.039], [-2.078, 1.348, 1.039], [-8.311, 4.554, 3.117], [-4.156, 4.554, 3.117], [0.0, 4.554, 3.117], [-10.389, 2.951, 3.117], [-6.233, 2.951, 3.117], [-2.078, 2.951, 3.117], [-8.311, 0.0, 5.194], [-10.389, 1.348, 5.194], [-4.156, 0.0, 5.194], [-6.233, 1.348, 5.194], [0.0, 0.0, 5.194], [-2.078, 1.348, 5.194], [-8.32, 4.53, 7.248], [-4.091, 4.554, 7.265], [-0.06, 4.556, 7.278], [-6.185, 2.997, 7.243], [-10.434, 2.977, 7.259], [-2.088, 2.845, 7.381], [-8.282, 5.934, 9.274], [-6.151, 1.226, 9.196], [-0.198, 6.026, 9.292], [-3.969, 5.922, 9.346], [-10.435, 1.282, 9.292], [-2.106, 1.582, 9.666], [-10.486, 3.12, 11.095], [-6.122, 2.873, 11.135], [-8.236, 4.48, 11.249], [0.018, 4.81, 11.44], [-4.166, 4.562, 11.463], [-1.969, 3.854, 13.031], [-7.795, 4.497, 13.649], [-11.69, 5.564, 13.659], [-5.016, 5.328, 13.647], [-6.452, 1.955, 13.701], [-2.568, 0.868, 13.721], [-10.411, 2.814, 13.73], [-8.433, 2.608, 15.188], [-4.567, 1.365, 15.22], [-7.106, 6.103, 15.303], [-5.892, 3.729, 15.321], [-12.093, 3.693, 15.321], [-2.094, 2.556, 15.397], [-10.855, 1.222, 15.385], [-0.874, 6.047, 15.426], [-3.349, 4.872, 15.424], [-9.598, 4.957, 15.544], [-5.234, 5.49, 17.259], [-10.214, 3.119, 17.256], [-3.979, 3.118, 17.283], [-7.713, 4.309, 17.266], [-0.25, 1.928, 17.286], [-8.945, 0.787, 17.285], [-6.492, 1.954, 17.279], [-2.766, 0.757, 17.292], [-1.447, 4.294, 17.298], [-11.497, 5.451, 17.329], [-8.333, 2.538, 19.211], [-7.097, 6.068, 19.17], [-5.822, 3.725, 19.196], [-10.836, 1.338, 19.196], [-9.57, 4.895, 19.189], [-2.122, 2.532, 19.182], [-0.878, 6.075, 19.239], [-12.089, 3.676, 19.217], [-4.62, 1.348, 19.196], [-3.376, 4.887, 19.206], [-8.957, 0.758, 21.145], [-7.714, 4.299, 21.122], [-6.475, 1.941, 21.131], [-11.447, 5.487, 21.115], [-10.216, 3.124, 21.118], [-2.742, 0.753, 21.115], [-1.504, 4.298, 21.14], [-0.248, 1.939, 21.156], [-5.234, 5.478, 21.165], [-3.991, 3.108, 21.141], [-9.589, 4.88, 23.086], [-8.331, 2.539, 23.078], [-7.092, 6.062, 23.093], [-12.094, 3.726, 23.032], [-10.83, 1.349, 23.056], [-3.373, 4.894, 23.072], [-2.138, 2.522, 23.051], [-0.876, 6.071, 23.083], [-5.869, 3.691, 23.094], [-4.606, 1.353, 23.086]]}}, {"contact_face": "(110)", "contact_strains_percent": [2.3, 1.9], "area_angstrom2": 98.1, "formula": "Al29As52In25Ir89", "electron_barrier_eV": 0.64, "hole_barrier_eV": 0.72, "interface_energy_J_per_m2": 0.99, "rough_electron_barriers_at_the_semiconductors_upper_and_lower_faces_from_the_field_in_its_middle_eV": [0.7, 0.58], "k_mesh": [4, 2, 1], "largest_force_eV_per_angstrom": 0.108, "relaxation_settled": true, "thickest_mixed_layer_angstrom": 1.7, "contact_atoms": 89, "contact_atoms_over_3.6_angstrom_from_the_semiconductors": 48, "structure_from_the_learned_potential": {"lattice_angstrom": [[8.311, 0.0, 0.0], [0.0, 11.803, 0.0], [-0.441, 4.312, 39.679]], "species": ["Ir", "Ir", "Ir", "Ir", "Ir", "Ir", "Ir", "Ir", "Ir", "Ir", "Ir", "Ir", "Ir", "Ir", "Ir", "Ir", "Ir", "Ir", "Al", "Al", "Al", "Ir", "Ir", "Ir", "Ir", "Ir", "Ir", "Al", "Al", "As", "As", "As", "Ir", "Ir", "As", "In", "As", "In", "As", "As", "As", "In", "In", "Al", "Al", "Al", "As", "Al", "As", "As", "As", "As", "As", "As", "As", "In", "In", "In", "In", "Al", "As", "Al", "As", "Al", "As", "Al", "As", "As", "As", "As", "As", "In", "In", "In", "In", "Al", "As", "Al", "As", "Al", "As", "Al", "As", "As", "As", "As", "As", "In", "In", "In", "In", "Al", "As", "Al", "As", "Al", "As", "Al", "As", "As", "As", "As", "As", "In", "In", "In", "In", "Al", "Al", "Al", "As", "Al", "As", "As", "As", "As", "In", "As", "As", "In", "In", "In", "In", "As", "As", "Ir", "Al", "Al", "As", "Ir", "Al", "As", "Ir", "Ir", "Ir", "Ir", "Ir", "Ir", "Ir", "As", "Al", "Ir", "Ir", "Ir", "Ir", "Ir", "Ir", "Ir", "Ir", "Ir", "Ir", "Ir", "Ir", "Ir", "Ir", "Ir", "Ir", "Ir", "Ir", "Ir", "Ir", "Ir", "Ir", "Ir", "Ir", "Ir", "Ir", "Ir", "Ir", "Ir", "Ir", "Ir", "Ir", "Ir", "Ir", "Ir", "Ir", "Ir", "Ir", "Ir", "Ir", "Ir", "Ir", "Ir", "Ir", "Ir", "Ir", "Ir", "Ir", "Ir", "Ir", "Ir", "Ir", "Ir", "Ir"], "cartesian_positions_angstrom": [[3.222, 0.544, -15.436], [6.025, 4.538, -15.403], [0.414, 4.538, -15.392], [3.193, 8.472, -15.4], [0.44, 8.441, -15.385], [5.965, 0.562, -15.386], [3.226, 4.529, -15.36], [6.019, 8.418, -15.333], [0.438, 0.577, -15.348], [7.382, 10.402, -14.092], [4.625, 10.35, -14.116], [1.879, 2.516, -14.089], [4.564, 2.562, -14.054], [1.865, 6.534, -14.038], [7.455, 6.461, -13.851], [1.889, 10.451, -13.955], [4.59, 6.551, -14.037], [7.293, 2.644, -13.826], [5.724, 4.507, -12.898], [3.348, 0.645, -12.904], [0.573, 4.244, -12.869], [3.174, 4.533, -12.733], [5.903, 0.434, -12.734], [0.543, 8.539, -12.681], [3.268, 8.523, -12.698], [0.43, 0.648, -12.657], [6.056, 8.596, -12.433], [7.531, 10.504, -11.557], [4.592, 10.473, -11.497], [6.69, 6.45, -11.478], [7.082, 1.988, -11.456], [3.278, 6.462, -11.315], [0.807, 6.127, -11.432], [1.926, 10.451, -11.139], [2.033, 1.09, -10.929], [5.99, 8.667, -9.624], [4.275, 4.621, -9.35], [1.517, 8.17, -9.685], [0.353, 4.775, -9.372], [8.281, 10.335, -9.228], [3.728, 10.194, -9.215], [6.495, 3.275, -9.152], [2.256, 3.018, -9.102], [4.192, 5.892, -7.256], [4.109, 11.76, -7.31], [8.278, 11.802, -7.245], [6.253, 7.265, -7.362], [0.071, 5.955, -7.22], [6.217, 1.35, -7.342], [2.13, 7.252, -7.273], [2.058, 1.288, -7.185], [8.311, 10.455, -5.194], [8.311, 4.554, -5.194], [4.156, 10.455, -5.194], [4.156, 4.554, -5.194], [6.233, 8.852, -5.194], [6.233, 2.951, -5.194], [2.078, 8.852, -5.194], [2.078, 2.951, -5.194], [8.311, 0.0, -3.117], [6.233, 7.249, -3.117], [8.311, 5.901, -3.117], [6.233, 1.348, -3.117], [4.156, 0.0, -3.117], [2.078, 7.249, -3.117], [4.156, 5.901, -3.117], [2.078, 1.348, -3.117], [8.311, 10.455, -1.039], [8.311, 4.554, -1.039], [4.156, 10.455, -1.039], [4.156, 4.554, -1.039], [6.233, 8.852, -1.039], [6.233, 2.951, -1.039], [2.078, 8.852, -1.039], [2.078, 2.951, -1.039], [8.311, 0.0, 1.039], [6.233, 7.249, 1.039], [8.311, 5.901, 1.039], [6.233, 1.348, 1.039], [4.156, 0.0, 1.039], [2.078, 7.249, 1.039], [4.156, 5.901, 1.039], [2.078, 1.348, 1.039], [8.311, 10.455, 3.117], [8.311, 4.554, 3.117], [4.156, 10.455, 3.117], [4.156, 4.554, 3.117], [6.233, 8.852, 3.117], [6.233, 2.951, 3.117], [2.078, 8.852, 3.117], [2.078, 2.951, 3.117], [8.311, 0.0, 5.194], [6.233, 7.249, 5.194], [8.311, 5.901, 5.194], [6.233, 1.348, 5.194], [4.156, 0.0, 5.194], [2.078, 7.249, 5.194], [4.156, 5.901, 5.194], [2.078, 1.348, 5.194], [4.16, 10.403, 7.191], [-0.007, 4.522, 7.202], [8.281, 10.422, 7.264], [4.179, 4.588, 7.312], [2.103, 2.991, 7.255], [6.231, 2.924, 7.334], [6.22, 8.795, 7.286], [2.055, 8.834, 7.339], [4.175, 11.849, 9.15], [8.369, 11.817, 9.27], [-0.01, 5.783, 9.282], [2.113, 1.382, 9.305], [4.145, 5.88, 9.444], [6.257, 1.331, 9.464], [2.025, 7.189, 9.503], [6.265, 7.21, 9.387], [3.995, 10.364, 11.031], [6.369, 9.15, 11.25], [8.247, 4.286, 11.21], [3.902, 4.412, 11.481], [1.1, 10.848, 11.669], [1.896, 2.575, 11.721], [6.138, 2.686, 11.803], [1.466, 7.655, 12.06], [4.193, 0.292, 12.759], [5.563, 6.958, 12.91], [5.38, 4.662, 13.56], [8.198, 4.902, 13.593], [2.735, 5.02, 13.646], [7.709, 0.906, 13.65], [1.934, 0.683, 13.682], [7.668, 8.752, 13.751], [3.342, 8.872, 13.774], [1.298, 6.834, 14.615], [4.143, 10.872, 14.834], [1.559, 3.086, 14.814], [4.12, 6.854, 14.864], [7.085, 2.948, 14.866], [6.892, 6.709, 14.899], [6.873, 10.788, 14.93], [4.216, 2.892, 15.017], [1.255, 10.614, 15.083], [0.108, 0.937, 16.106], [2.729, 8.811, 16.169], [8.241, 8.769, 16.204], [5.508, 8.861, 16.21], [5.549, 1.013, 16.184], [2.814, 0.955, 16.266], [5.535, 4.837, 16.264], [0.051, 4.894, 16.258], [2.738, 4.971, 16.29], [1.374, 6.908, 17.512], [4.164, 10.802, 17.556], [1.411, 2.903, 17.55], [6.969, 2.935, 17.548], [6.943, 10.785, 17.567], [4.144, 2.949, 17.577], [6.909, 6.843, 17.607], [4.168, 6.84, 17.587], [1.404, 10.767, 17.607], [0.022, 8.818, 18.926], [0.026, 4.9, 18.929], [0.012, 0.953, 18.885], [5.543, 8.853, 18.917], [5.55, 4.876, 18.904], [5.552, 0.96, 18.893], [2.798, 8.825, 18.922], [2.779, 4.897, 18.962], [2.772, 0.938, 18.935], [6.938, 6.858, 20.29], [6.934, 2.926, 20.247], [6.938, 10.809, 20.263], [4.178, 6.856, 20.274], [4.16, 2.919, 20.282], [4.157, 10.803, 20.291], [1.398, 6.863, 20.26], [1.387, 2.924, 20.25], [1.394, 10.791, 20.302], [5.565, 4.896, 21.614], [5.561, 0.961, 21.591], [5.561, 8.834, 21.569], [2.782, 4.888, 21.582], [2.763, 0.969, 21.632], [2.79, 8.824, 21.627], [0.007, 4.905, 21.604], [0.001, 0.956, 21.606], [0.009, 8.825, 21.575], [4.175, 2.897, 22.932], [4.184, 10.802, 22.963], [4.189, 6.867, 22.952], [1.373, 2.934, 22.994], [1.381, 10.77, 22.948], [1.386, 6.867, 22.955], [6.947, 2.931, 22.914], [6.931, 10.8, 23.013], [6.936, 6.85, 23.008]]}, "structure_relaxed_in_r2scan": {"lattice_angstrom": [[8.311, 0.0, 0.0], [0.0, 11.803, 0.0], [-0.452, 4.287, 39.668]], "species": ["Ir", "Ir", "Ir", "Ir", "Ir", "Ir", "Ir", "Ir", "Ir", "Ir", "Ir", "Ir", "Ir", "Ir", "Ir", "Ir", "Ir", "Ir", "Al", "Al", "Al", "Ir", "Ir", "Ir", "Ir", "Ir", "Ir", "Al", "Al", "As", "As", "As", "Ir", "Ir", "As", "In", "As", "In", "As", "As", "As", "In", "In", "Al", "Al", "Al", "As", "Al", "As", "As", "As", "As", "As", "As", "As", "In", "In", "In", "In", "Al", "As", "Al", "As", "Al", "As", "Al", "As", "As", "As", "As", "As", "In", "In", "In", "In", "Al", "As", "Al", "As", "Al", "As", "Al", "As", "As", "As", "As", "As", "In", "In", "In", "In", "Al", "As", "Al", "As", "Al", "As", "Al", "As", "As", "As", "As", "As", "In", "In", "In", "In", "Al", "Al", "Al", "As", "Al", "As", "As", "As", "As", "In", "As", "As", "In", "In", "In", "In", "As", "As", "Ir", "Al", "Al", "As", "Ir", "Al", "As", "Ir", "Ir", "Ir", "Ir", "Ir", "Ir", "Ir", "As", "Al", "Ir", "Ir", "Ir", "Ir", "Ir", "Ir", "Ir", "Ir", "Ir", "Ir", "Ir", "Ir", "Ir", "Ir", "Ir", "Ir", "Ir", "Ir", "Ir", "Ir", "Ir", "Ir", "Ir", "Ir", "Ir", "Ir", "Ir", "Ir", "Ir", "Ir", "Ir", "Ir", "Ir", "Ir", "Ir", "Ir", "Ir", "Ir", "Ir", "Ir", "Ir", "Ir", "Ir", "Ir", "Ir", "Ir", "Ir", "Ir", "Ir", "Ir", "Ir", "Ir", "Ir", "Ir"], "cartesian_positions_angstrom": [[3.234, 0.574, -15.425], [6.041, 4.557, -15.403], [0.437, 4.554, -15.395], [3.226, 8.481, -15.403], [0.469, 8.466, -15.391], [5.973, 0.576, -15.387], [3.233, 4.549, -15.378], [6.025, 8.447, -15.359], [0.475, 0.587, -15.354], [7.405, 10.415, -14.091], [4.638, 10.374, -14.101], [1.877, 2.552, -14.102], [4.572, 2.585, -14.071], [1.875, 6.567, -14.025], [7.471, 6.462, -13.853], [1.892, 10.471, -13.977], [4.6, 6.566, -14.048], [7.319, 2.64, -13.889], [5.731, 4.511, -12.899], [3.353, 0.705, -12.887], [0.575, 4.279, -12.879], [3.186, 4.544, -12.747], [5.901, 0.488, -12.754], [0.558, 8.532, -12.709], [3.27, 8.532, -12.7], [0.475, 0.667, -12.669], [6.062, 8.561, -12.476], [7.521, 10.517, -11.569], [4.622, 10.496, -11.512], [6.694, 6.41, -11.467], [7.134, 2.035, -11.493], [3.269, 6.458, -11.297], [0.798, 6.146, -11.424], [1.92, 10.388, -11.157], [2.081, 1.036, -10.894], [5.977, 8.659, -9.617], [4.238, 4.598, -9.371], [1.493, 8.169, -9.659], [0.312, 4.77, -9.359], [8.2, 10.297, -9.218], [3.738, 10.17, -9.223], [6.478, 3.274, -9.177], [2.201, 3.01, -9.125], [4.177, 5.873, -7.266], [4.105, 11.759, -7.331], [8.268, 11.797, -7.263], [6.238, 7.25, -7.351], [0.064, 5.951, -7.218], [6.206, 1.365, -7.355], [2.122, 7.256, -7.259], [2.05, 1.295, -7.187], [8.311, 10.455, -5.194], [8.311, 4.554, -5.194], [4.156, 10.455, -5.194], [4.156, 4.554, -5.194], [6.233, 8.852, -5.194], [6.233, 2.951, -5.194], [2.078, 8.852, -5.194], [2.078, 2.951, -5.194], [8.311, 0.0, -3.117], [6.233, 7.249, -3.117], [8.311, 5.901, -3.117], [6.233, 1.348, -3.117], [4.156, 0.0, -3.117], [2.078, 7.249, -3.117], [4.156, 5.901, -3.117], [2.078, 1.348, -3.117], [8.311, 10.455, -1.039], [8.311, 4.554, -1.039], [4.156, 10.455, -1.039], [4.156, 4.554, -1.039], [6.233, 8.852, -1.039], [6.233, 2.951, -1.039], [2.078, 8.852, -1.039], [2.078, 2.951, -1.039], [8.311, 0.0, 1.039], [6.233, 7.249, 1.039], [8.311, 5.901, 1.039], [6.233, 1.348, 1.039], [4.156, 0.0, 1.039], [2.078, 7.249, 1.039], [4.156, 5.901, 1.039], [2.078, 1.348, 1.039], [8.311, 10.455, 3.117], [8.311, 4.554, 3.117], [4.156, 10.455, 3.117], [4.156, 4.554, 3.117], [6.233, 8.852, 3.117], [6.233, 2.951, 3.117], [2.078, 8.852, 3.117], [2.078, 2.951, 3.117], [8.311, 0.0, 5.194], [6.233, 7.249, 5.194], [8.311, 5.901, 5.194], [6.233, 1.348, 5.194], [4.156, 0.0, 5.194], [2.078, 7.249, 5.194], [4.156, 5.901, 5.194], [2.078, 1.348, 5.194], [4.145, 10.388, 7.182], [-0.012, 4.529, 7.212], [8.264, 10.404, 7.239], [4.153, 4.6, 7.332], [2.079, 2.97, 7.284], [6.213, 2.954, 7.318], [6.21, 8.776, 7.294], [2.043, 8.821, 7.36], [4.124, 11.823, 9.16], [8.223, 11.745, 9.298], [-0.005, 5.806, 9.297], [2.015, 1.305, 9.312], [4.166, 5.913, 9.477], [6.181, 1.37, 9.429], [2.036, 7.209, 9.53], [6.292, 7.266, 9.444], [4.067, 10.323, 11.049], [6.626, 9.441, 11.106], [8.262, 4.288, 11.221], [3.897, 4.408, 11.483], [1.17, 10.765, 11.702], [1.914, 2.554, 11.688], [6.144, 2.712, 11.775], [1.422, 7.737, 12.096], [4.218, 0.271, 12.757], [5.594, 6.958, 12.848], [5.404, 4.66, 13.588], [8.219, 4.875, 13.621], [2.738, 5.024, 13.634], [7.73, 0.91, 13.624], [1.956, 0.674, 13.654], [7.602, 8.768, 13.721], [3.351, 8.822, 13.774], [1.329, 6.812, 14.677], [4.139, 10.834, 14.844], [1.597, 3.058, 14.81], [4.164, 6.833, 14.865], [7.106, 2.927, 14.886], [6.89, 6.721, 14.893], [6.892, 10.805, 14.91], [4.226, 2.88, 15.036], [1.271, 10.642, 15.095], [0.101, 0.938, 16.125], [2.747, 8.816, 16.187], [8.258, 8.773, 16.197], [5.528, 8.852, 16.214], [5.547, 0.992, 16.163], [2.792, 0.94, 16.281], [5.569, 4.84, 16.276], [0.074, 4.892, 16.252], [2.751, 4.96, 16.28], [1.384, 6.899, 17.525], [4.171, 10.801, 17.552], [1.422, 2.908, 17.539], [6.972, 2.927, 17.561], [6.94, 10.786, 17.545], [4.172, 2.935, 17.578], [6.922, 6.834, 17.59], [4.179, 6.83, 17.582], [1.422, 10.768, 17.61], [0.021, 8.812, 18.905], [0.024, 4.885, 18.929], [0.01, 0.956, 18.878], [5.552, 8.848, 18.905], [5.562, 4.877, 18.919], [5.561, 0.945, 18.895], [2.798, 8.814, 18.923], [2.78, 4.891, 18.949], [2.776, 0.934, 18.936], [6.94, 6.856, 20.278], [6.941, 2.921, 20.252], [6.946, 10.796, 20.252], [4.186, 6.856, 20.257], [4.166, 2.916, 20.271], [4.17, 10.795, 20.274], [1.406, 6.864, 20.245], [1.401, 2.915, 20.243], [1.393, 10.777, 20.294], [5.561, 4.892, 21.601], [5.57, 0.952, 21.584], [5.566, 8.837, 21.562], [2.787, 4.88, 21.572], [2.774, 0.965, 21.611], [2.793, 8.821, 21.616], [0.016, 4.9, 21.592], [0.012, 0.951, 21.587], [0.019, 8.82, 21.57], [4.181, 2.9, 22.917], [4.181, 10.8, 22.95], [4.185, 6.856, 22.927], [1.38, 2.932, 22.969], [1.398, 10.778, 22.946], [1.393, 6.854, 22.925], [6.95, 2.922, 22.908], [6.936, 10.792, 22.982], [6.939, 6.845, 22.976]]}}, {"contact_face": "(110)", "contact_strains_percent": [2.3, 1.9], "area_angstrom2": 98.1, "formula": "Al29As52In24Ir92", "electron_barrier_eV": 0.4, "hole_barrier_eV": 0.96, "interface_energy_J_per_m2": 1.08, "rough_electron_barriers_at_the_semiconductors_upper_and_lower_faces_from_the_field_in_its_middle_eV": [0.34, 0.46], "k_mesh": [4, 2, 1], "largest_force_eV_per_angstrom": 0.053, "relaxation_settled": true, "thickest_mixed_layer_angstrom": 1.5, "contact_atoms": 92, "contact_atoms_over_3.6_angstrom_from_the_semiconductors": 54, "structure_from_the_learned_potential": {"lattice_angstrom": [[8.311, 0.0, 0.0], [0.0, 11.803, 0.0], [2.248, 5.237, 40.117]], "species": ["Ir", "Ir", "Ir", "Ir", "Ir", "Ir", "Ir", "Ir", "Ir", "Ir", "Ir", "Ir", "Ir", "Ir", "Ir", "Ir", "Ir", "Ir", "Ir", "Ir", "Ir", "Ir", "Al", "Ir", "Ir", "Ir", "Ir", "As", "Al", "Al", "As", "Al", "Ir", "Ir", "As", "As", "As", "As", "As", "In", "In", "As", "In", "In", "Al", "Al", "Al", "Al", "As", "As", "As", "As", "As", "As", "As", "As", "In", "In", "In", "In", "Al", "As", "Al", "As", "Al", "As", "Al", "As", "As", "As", "As", "As", "In", "In", "In", "In", "Al", "As", "Al", "As", "Al", "As", "Al", "As", "As", "As", "As", "As", "In", "In", "In", "In", "Al", "As", "Al", "As", "Al", "As", "Al", "As", "As", "As", "As", "As", "In", "In", "In", "In", "Al", "As", "Al", "Al", "Al", "As", "As", "As", "In", "As", "In", "As", "In", "In", "As", "As", "As", "As", "Ir", "Al", "Al", "As", "Al", "Al", "As", "Al", "Ir", "Ir", "Ir", "Ir", "Ir", "Ir", "Ir", "Ir", "Ir", "Ir", "Ir", "Ir", "Ir", "Ir", "Ir", "Ir", "Ir", "Ir", "Ir", "Ir", "Ir", "Ir", "Ir", "Ir", "Ir", "Ir", "Ir", "Ir", "Ir", "Ir", "Ir", "Ir", "Ir", "Ir", "Ir", "Ir", "Ir", "Ir", "Ir", "Ir", "Ir", "Ir", "Ir", "Ir", "Ir", "Ir", "Ir", "Ir", "Ir", "Ir", "Ir", "Ir", "Ir", "Ir", "Ir", "Ir", "Ir", "Ir", "Ir", "Ir", "Ir", "Ir", "Ir"], "cartesian_positions_angstrom": [[8.089, 3.076, -15.65], [2.561, 6.979, -15.637], [0.69, 0.439, -15.629], [7.177, 5.689, -15.635], [4.407, 1.727, -15.628], [3.476, 4.344, -15.615], [5.308, 10.914, -15.601], [1.652, 9.599, -15.605], [6.256, 8.289, -15.562], [2.973, 11.615, -14.314], [1.168, 5.052, -14.315], [2.069, 2.411, -14.309], [4.854, 6.28, -14.292], [0.236, 7.668, -14.26], [3.987, 8.902, -14.258], [6.708, 1.045, -14.282], [7.656, 10.284, -14.266], [5.79, 3.692, -14.218], [8.088, 3.118, -12.989], [3.466, 4.34, -12.959], [4.442, 1.748, -12.955], [7.121, 5.672, -12.962], [5.169, 10.832, -12.983], [1.686, 9.629, -12.92], [2.588, 6.905, -12.921], [0.705, 0.46, -12.887], [6.316, 8.462, -12.857], [6.702, 1.521, -11.772], [1.045, 5.09, -11.779], [7.915, 10.214, -11.702], [2.337, 1.995, -11.682], [4.742, 6.284, -11.661], [3.115, 11.474, -11.651], [3.98, 8.843, -11.415], [1.588, 8.026, -11.114], [7.369, 7.123, -11.091], [4.438, 4.727, -9.514], [3.679, 10.655, -9.497], [0.33, 4.624, -9.356], [6.5, 3.088, -9.475], [5.722, 8.61, -9.402], [7.735, 10.394, -9.226], [2.398, 3.064, -9.193], [1.663, 9.163, -8.721], [4.275, 5.83, -7.294], [4.185, 11.808, -7.28], [8.187, 11.844, -7.282], [0.064, 5.901, -7.265], [6.196, 1.461, -7.368], [2.074, 1.287, -7.299], [6.257, 7.225, -7.244], [2.161, 7.163, -7.18], [8.311, 10.455, -5.194], [8.311, 4.554, -5.194], [4.156, 10.455, -5.194], [4.156, 4.554, -5.194], [6.233, 8.852, -5.194], [6.233, 2.951, -5.194], [2.078, 8.852, -5.194], [2.078, 2.951, -5.194], [8.311, 0.0, -3.117], [6.233, 7.249, -3.117], [8.311, 5.901, -3.117], [6.233, 1.348, -3.117], [4.156, 0.0, -3.117], [2.078, 7.249, -3.117], [4.156, 5.901, -3.117], [2.078, 1.348, -3.117], [8.311, 10.455, -1.039], [8.311, 4.554, -1.039], [4.156, 10.455, -1.039], [4.156, 4.554, -1.039], [6.233, 8.852, -1.039], [6.233, 2.951, -1.039], [2.078, 8.852, -1.039], [2.078, 2.951, -1.039], [8.311, 0.0, 1.039], [6.233, 7.249, 1.039], [8.311, 5.901, 1.039], [6.233, 1.348, 1.039], [4.156, 0.0, 1.039], [2.078, 7.249, 1.039], [4.156, 5.901, 1.039], [2.078, 1.348, 1.039], [8.311, 10.455, 3.117], [8.311, 4.554, 3.117], [4.156, 10.455, 3.117], [4.156, 4.554, 3.117], [6.233, 8.852, 3.117], [6.233, 2.951, 3.117], [2.078, 8.852, 3.117], [2.078, 2.951, 3.117], [8.311, 0.0, 5.194], [6.233, 7.249, 5.194], [8.311, 5.901, 5.194], [6.233, 1.348, 5.194], [4.156, 0.0, 5.194], [2.078, 7.249, 5.194], [4.156, 5.901, 5.194], [2.078, 1.348, 5.194], [4.098, 10.424, 7.266], [8.282, 10.453, 7.28], [4.204, 4.58, 7.307], [0.019, 4.58, 7.304], [2.121, 2.994, 7.206], [6.196, 8.875, 7.244], [6.262, 2.958, 7.268], [2.022, 8.813, 7.297], [4.286, 11.746, 9.329], [2.164, 1.297, 9.222], [0.064, 11.835, 9.332], [4.145, 5.895, 9.406], [8.164, 5.922, 9.396], [6.248, 1.361, 9.346], [6.17, 7.338, 9.391], [2.04, 7.184, 9.414], [1.598, 3.242, 10.811], [7.69, 4.484, 11.331], [2.421, 8.964, 11.296], [0.374, 10.564, 11.408], [6.629, 8.921, 11.42], [5.637, 2.759, 11.512], [4.481, 10.626, 11.573], [3.578, 4.772, 11.582], [7.322, 1.263, 13.185], [1.558, 2.174, 13.23], [3.945, 3.003, 13.6], [4.646, 0.481, 13.812], [7.71, 4.418, 13.853], [6.592, 7.05, 13.869], [0.958, 11.028, 13.896], [3.031, 5.535, 13.903], [2.083, 8.197, 13.908], [5.608, 9.665, 13.989], [6.984, 11.548, 15.0], [4.322, 7.625, 14.986], [0.709, 6.357, 15.005], [6.257, 2.488, 15.006], [2.501, 1.008, 15.038], [1.563, 3.731, 15.044], [5.318, 5.003, 15.033], [8.014, 8.961, 15.055], [3.352, 10.233, 15.054], [3.927, 3.044, 16.366], [6.64, 6.962, 16.432], [1.061, 10.944, 16.434], [7.624, 4.36, 16.433], [0.164, 1.738, 16.423], [2.958, 5.671, 16.447], [4.767, 0.395, 16.454], [5.719, 9.578, 16.476], [2.022, 8.3, 16.496], [7.094, 11.566, 17.737], [6.189, 2.378, 17.723], [1.584, 3.687, 17.748], [2.499, 1.09, 17.747], [5.266, 5.009, 17.739], [0.649, 6.324, 17.756], [3.401, 10.261, 17.761], [4.338, 7.623, 17.764], [8.022, 8.956, 17.773], [0.178, 1.73, 19.102], [4.797, 0.434, 19.126], [1.096, 10.932, 19.128], [7.587, 4.349, 19.128], [3.882, 3.041, 19.085], [6.645, 6.971, 19.118], [2.946, 5.649, 19.131], [5.72, 9.602, 19.147], [2.037, 8.299, 19.129], [6.185, 2.39, 20.45], [2.489, 1.084, 20.479], [7.096, 11.572, 20.471], [5.268, 5.004, 20.422], [1.579, 3.689, 20.473], [4.336, 7.626, 20.452], [0.648, 6.326, 20.445], [3.41, 10.264, 20.445], [8.031, 8.946, 20.461], [3.888, 3.045, 21.803], [0.178, 1.736, 21.793], [4.793, 0.426, 21.786], [2.957, 5.659, 21.807], [7.572, 4.348, 21.781], [2.032, 8.289, 21.807], [6.65, 6.977, 21.808], [1.098, 10.916, 21.788], [5.724, 9.604, 21.82], [1.567, 3.699, 23.142], [6.183, 2.397, 23.171], [2.483, 1.091, 23.16], [0.651, 6.306, 23.144], [5.274, 5.003, 23.122], [8.037, 8.942, 23.166], [4.351, 7.64, 23.131], [7.111, 11.579, 23.136], [3.403, 10.27, 23.127]]}, "structure_relaxed_in_r2scan": {"lattice_angstrom": [[8.311, 0.0, 0.0], [0.0, 11.803, 0.0], [2.255, 5.22, 40.111]], "species": ["Ir", "Ir", "Ir", "Ir", "Ir", "Ir", "Ir", "Ir", "Ir", "Ir", "Ir", "Ir", "Ir", "Ir", "Ir", "Ir", "Ir", "Ir", "Ir", "Ir", "Ir", "Ir", "Al", "Ir", "Ir", "Ir", "Ir", "As", "Al", "Al", "As", "Al", "Ir", "Ir", "As", "As", "As", "As", "As", "In", "In", "As", "In", "In", "Al", "Al", "Al", "Al", "As", "As", "As", "As", "As", "As", "As", "As", "In", "In", "In", "In", "Al", "As", "Al", "As", "Al", "As", "Al", "As", "As", "As", "As", "As", "In", "In", "In", "In", "Al", "As", "Al", "As", "Al", "As", "Al", "As", "As", "As", "As", "As", "In", "In", "In", "In", "Al", "As", "Al", "As", "Al", "As", "Al", "As", "As", "As", "As", "As", "In", "In", "In", "In", "Al", "As", "Al", "Al", "Al", "As", "As", "As", "In", "As", "In", "As", "In", "In", "As", "As", "As", "As", "Ir", "Al", "Al", "As", "Al", "Al", "As", "Al", "Ir", "Ir", "Ir", "Ir", "Ir", "Ir", "Ir", "Ir", "Ir", "Ir", "Ir", "Ir", "Ir", "Ir", "Ir", "Ir", "Ir", "Ir", "Ir", "Ir", "Ir", "Ir", "Ir", "Ir", "Ir", "Ir", "Ir", "Ir", "Ir", "Ir", "Ir", "Ir", "Ir", "Ir", "Ir", "Ir", "Ir", "Ir", "Ir", "Ir", "Ir", "Ir", "Ir", "Ir", "Ir", "Ir", "Ir", "Ir", "Ir", "Ir", "Ir", "Ir", "Ir", "Ir", "Ir", "Ir", "Ir", "Ir", "Ir", "Ir", "Ir", "Ir", "Ir"], "cartesian_positions_angstrom": [[8.102, 3.084, -15.656], [2.55, 7.014, -15.648], [0.672, 0.453, -15.634], [7.177, 5.693, -15.638], [4.405, 1.75, -15.632], [3.472, 4.373, -15.631], [5.287, 10.936, -15.616], [1.639, 9.622, -15.63], [6.252, 8.318, -15.581], [2.957, 11.624, -14.302], [1.169, 5.07, -14.312], [2.089, 2.43, -14.282], [4.865, 6.307, -14.299], [0.225, 7.678, -14.303], [3.978, 8.931, -14.274], [6.698, 1.087, -14.311], [7.66, 10.303, -14.276], [5.761, 3.719, -14.235], [8.071, 3.145, -13.01], [3.457, 4.394, -12.981], [4.458, 1.744, -12.964], [7.126, 5.698, -12.98], [5.162, 10.865, -13.01], [1.69, 9.624, -12.935], [2.575, 6.928, -12.935], [0.654, 0.49, -12.881], [6.281, 8.467, -12.9], [6.712, 1.576, -11.761], [1.035, 5.065, -11.786], [7.918, 10.219, -11.715], [2.345, 1.953, -11.668], [4.733, 6.264, -11.666], [3.114, 11.449, -11.66], [3.977, 8.841, -11.47], [1.528, 8.007, -11.117], [7.322, 7.136, -11.089], [4.416, 4.716, -9.519], [3.711, 10.645, -9.485], [0.327, 4.631, -9.35], [6.499, 3.106, -9.486], [5.72, 8.637, -9.392], [7.745, 10.391, -9.23], [2.38, 3.054, -9.205], [1.704, 9.169, -8.74], [4.268, 5.826, -7.297], [4.2, 11.807, -7.29], [8.197, 11.844, -7.294], [0.068, 5.909, -7.268], [6.204, 1.469, -7.367], [2.083, 1.29, -7.297], [6.254, 7.221, -7.238], [2.162, 7.169, -7.176], [8.311, 10.455, -5.194], [8.311, 4.554, -5.194], [4.156, 10.455, -5.194], [4.156, 4.554, -5.194], [6.233, 8.852, -5.194], [6.233, 2.951, -5.194], [2.078, 8.852, -5.194], [2.078, 2.951, -5.194], [8.311, 0.0, -3.117], [6.233, 7.249, -3.117], [8.311, 5.901, -3.117], [6.233, 1.348, -3.117], [4.156, 0.0, -3.117], [2.078, 7.249, -3.117], [4.156, 5.901, -3.117], [2.078, 1.348, -3.117], [8.311, 10.455, -1.039], [8.311, 4.554, -1.039], [4.156, 10.455, -1.039], [4.156, 4.554, -1.039], [6.233, 8.852, -1.039], [6.233, 2.951, -1.039], [2.078, 8.852, -1.039], [2.078, 2.951, -1.039], [8.311, 0.0, 1.039], [6.233, 7.249, 1.039], [8.311, 5.901, 1.039], [6.233, 1.348, 1.039], [4.156, 0.0, 1.039], [2.078, 7.249, 1.039], [4.156, 5.901, 1.039], [2.078, 1.348, 1.039], [8.311, 10.455, 3.117], [8.311, 4.554, 3.117], [4.156, 10.455, 3.117], [4.156, 4.554, 3.117], [6.233, 8.852, 3.117], [6.233, 2.951, 3.117], [2.078, 8.852, 3.117], [2.078, 2.951, 3.117], [8.311, 0.0, 5.194], [6.233, 7.249, 5.194], [8.311, 5.901, 5.194], [6.233, 1.348, 5.194], [4.156, 0.0, 5.194], [2.078, 7.249, 5.194], [4.156, 5.901, 5.194], [2.078, 1.348, 5.194], [4.101, 10.408, 7.238], [8.29, 10.45, 7.279], [4.204, 4.578, 7.301], [0.017, 4.584, 7.297], [2.118, 2.993, 7.218], [6.204, 8.868, 7.259], [6.266, 2.956, 7.277], [2.026, 8.8, 7.31], [4.279, 11.73, 9.303], [2.171, 1.306, 9.224], [0.071, 11.838, 9.339], [4.155, 5.888, 9.418], [8.169, 5.92, 9.406], [6.245, 1.347, 9.338], [6.176, 7.338, 9.4], [2.047, 7.181, 9.417], [1.633, 3.23, 10.857], [7.699, 4.486, 11.34], [2.438, 8.956, 11.304], [0.392, 10.563, 11.41], [6.654, 8.908, 11.46], [5.65, 2.745, 11.524], [4.487, 10.614, 11.54], [3.606, 4.764, 11.595], [7.317, 1.264, 13.199], [1.488, 2.133, 13.235], [3.96, 3.014, 13.654], [4.622, 0.439, 13.815], [7.709, 4.459, 13.87], [6.568, 7.06, 13.826], [0.989, 10.986, 13.906], [3.019, 5.56, 13.903], [2.091, 8.203, 13.905], [5.623, 9.661, 14.017], [7.012, 11.552, 15.024], [4.339, 7.616, 15.0], [0.717, 6.352, 15.024], [6.229, 2.465, 15.042], [2.495, 1.028, 15.068], [1.595, 3.706, 15.045], [5.314, 4.975, 15.055], [8.003, 8.964, 15.055], [3.372, 10.25, 15.081], [3.935, 3.053, 16.394], [6.63, 6.973, 16.44], [1.073, 10.927, 16.433], [7.631, 4.367, 16.421], [0.167, 1.738, 16.45], [2.959, 5.667, 16.447], [4.789, 0.41, 16.448], [5.729, 9.579, 16.486], [2.036, 8.31, 16.489], [7.101, 11.565, 17.756], [6.199, 2.387, 17.743], [1.568, 3.698, 17.756], [2.503, 1.095, 17.748], [5.262, 5.009, 17.752], [0.65, 6.332, 17.764], [3.414, 10.263, 17.782], [4.336, 7.63, 17.776], [8.033, 8.941, 17.779], [0.191, 1.723, 19.108], [4.796, 0.431, 19.126], [1.104, 10.922, 19.118], [7.588, 4.363, 19.127], [3.875, 3.043, 19.095], [6.634, 6.978, 19.109], [2.944, 5.652, 19.133], [5.735, 9.609, 19.149], [2.038, 8.295, 19.124], [6.192, 2.402, 20.455], [2.494, 1.08, 20.473], [7.1, 11.578, 20.466], [5.272, 5.006, 20.423], [1.577, 3.696, 20.466], [4.341, 7.631, 20.457], [0.655, 6.326, 20.451], [3.416, 10.267, 20.466], [8.043, 8.946, 20.465], [3.895, 3.05, 21.798], [0.185, 1.743, 21.792], [4.8, 0.427, 21.782], [2.952, 5.665, 21.801], [7.572, 4.358, 21.777], [2.045, 8.299, 21.792], [6.651, 6.976, 21.801], [1.098, 10.912, 21.778], [5.732, 9.607, 21.808], [1.566, 3.702, 23.135], [6.183, 2.387, 23.155], [2.486, 1.095, 23.146], [0.646, 6.309, 23.142], [5.26, 5.018, 23.108], [8.035, 8.95, 23.153], [4.349, 7.629, 23.138], [7.117, 11.578, 23.13], [3.414, 10.26, 23.132]]}}], "notes_on_the_results": {"notes": ["at electron barriers under 0.08 eV the Fermi level is inside r²SCAN's own conduction band, whose electrons may hold the barrier up", "in 2 of its 4 cells the two crystals have mixed, so the interface isn't abrupt: the barrier there is that of the mixed layer found, and not of the contact's own crystal and face, and the interface energy includes the heat of that reaction, as far as this thin cell and short search let it go", "the search could add or remove atoms at the chemical potentials given, as if from a reservoir, and the interface energy includes what that gained; had the two crystals been their only source, with pure elements left over or the alloy's proportions shifted, the same cells would give 0.96 J/m², or less if those elements reacted in turn"]}, "run_times": ["structure search with the learned potential PET-MAD, 8 runs (143 to 197 atoms): 646 to 1,201 s each on 16 vCPUs (AMD EPYC, Intel Xeon).", "r²SCAN relaxation in our DFT code, 3 runs (195 to 197 atoms): 368 to 678 s each on 60 vCPUs (Intel Xeon).", "r²SCAN single point in our DFT code (195 atoms): 573 s on 60 vCPUs (Intel Xeon).", "r²SCAN relaxation in our DFT code (149 atoms): 528 s on 16 vCPUs (Intel Xeon).", "r²SCAN single point in our DFT code (149 atoms): 319 s on 16 vCPUs (Intel Xeon).", "r²SCAN single point in our DFT code, 2 runs (195 to 197 atoms): 191 to 403 s each on 60 vCPUs (Intel Xeon)."]}